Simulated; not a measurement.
{"formula": "WO3", "space_group": "P2_1/c", "property": "a dopant's or impurity's charge states, levels and formation energy", "of": {"defect": "interstitial Ar"}, "series": ["Guests between the atoms in WO3 (P2_1/c)", "Ar between the atoms in different crystals"], "results": {"r²SCAN": {"method": {"name": "r²SCAN supercell at one k-point, searched from several starting structures in PBEsol, corrected for its size, and set against HSE06's band edges, with the energies of the states that are stable or nearly so from a larger supercell of 160 atoms", "program": "VASP 6.6.1 for the supercells and the alignment of the band edges, and our DFT code for the host's permittivities, gap in HSE06 and competing phases, with our own scripts for the search, the relaxations and the size correction", "known_error": "As it's run here, against 10 measured levels of interstitials (all in Si or Ge), this method was 0.08 eV off on average, or 7% of the gap (18% at worst), where guessing mid-gap is 27% off. Any that it didn't find in the gap (2) count as at its edge. That passed our mark. The tests of the method as it's run here weren't blind: the calculation, and our rules for which values count, were refined after results on those cases had been seen, though nothing was fitted to them. Formation energies were checked only for 8 interstitial 3d metals in Si, and were 0.43 eV (16%) from measured ones on average, and mostly too low.", "formation_energies": "They are VASP's, all lowered by 0.01 eV, which is our DFT code's difference from it on single points at a charge of 0, each with its own elements. That is because VASP's PAW files here are lighter."}, "values": {"host_band_gap_in_HSE06_eV": 3.1, "stable_charges": [0], "further_charges_may_be_stable": true, "transition_levels": [], "formation_energy_with_fermi_level_at_valence_band_top_eV": {"0": 2.5}, "formation_energy_with_fermi_level_in_mid_gap_eV": 2.5, "growth_for_these_energies": {"favours_the_defect": "most", "chemical_potentials_from_elements_at_0_K_eV": {"Ar": 0.0}, "in_equilibrium_with": ["elemental Ar"]}}, "bader_charges": {"method": "Bader's partition of r²SCAN's density in our DFT code, on VASP's structures and spins, in units of e. They are usually much smaller than formal charges.", "by_the_cell's_charge": {"+1": {"guest": 0.07, "nearest_neighbours": [{"element": "O", "count": 10, "mean_charge": -1.02, "in_the_perfect_crystal": -1.06}]}, "0": {"guest": -0.02, "nearest_neighbours": [{"element": "O", "count": 12, "mean_charge": -1.06, "in_the_perfect_crystal": -1.06}]}}}, "second_code": {"method": "Our DFT code repeated the stable states in r²SCAN as single points on VASP's structures and spins, with its own PAW files and its own energies of the elements. It then searched each for a lower electronic state, with the spin free and the atoms held. The structures, the band edges, any change in a larger supercell and any hydrogen-like estimate are taken from the first calculation, so those aren't checked.", "formation_energy_from_the_elements_in_mid_gap": {"VASP_eV": 2.51, "dft_eV": 2.5, "difference_as_percent": -0.4}, "search_by_charge": {"+1": "It found no state more than 0.05 eV lower.", "0": "It found no state more than 0.05 eV lower."}}}, "HSE06": {"method": {"name": "HSE06 supercell at one k-point, with the atoms relaxed from where r²SCAN left them after a search in PBEsol, and corrected for its size, with r²SCAN's changes of energy in a larger supercell of 160 atoms", "program": "Our DFT code, after the semilocal runs in VASP 6.6.1, with our own scripts for the search, the relaxations and the size correction", "known_error": "As it's run here, against 9 measured levels of interstitials (all in Si or Ge), this method was 0.13 eV off on average, or 12% of the gap (28% at worst), where guessing mid-gap is 26% off. Any that it didn't find in the gap (2) count as at its edge. That missed our pass mark, since it lacked over a fifth of the levels. It gave no value for 1 more. The tests of the method as it's run here weren't blind: the calculation, and our rules for which values count, were refined after results on those cases had been seen, though nothing was fitted to them."}, "values": {"host_band_gap_eV": 3.17, "stable_charges": null, "transition_levels": [{"charges": "+1/0", "above_valence_band_eV": null, "below_conduction_band_eV": null}, {"charges": "0/-2", "above_valence_band_eV": null, "below_conduction_band_eV": null}]}}, "DD-RSH-CAM": {"method": {"name": "DD-RSH-CAM supercell at one k-point, with the atoms relaxed from where r²SCAN left them after a search in PBEsol, and corrected for its size, with r²SCAN's changes of energy in a larger supercell of 160 atoms", "program": "Our DFT code, after the semilocal runs in VASP 6.6.1, with our own scripts for the search, the relaxations and the size correction", "known_error": "As it's run here, against 9 measured levels of interstitials (all in Si or Ge), this method was 0.23 eV off on average, or 20% of the gap (54% at worst), and mostly too high, where guessing mid-gap is 26% off. Any that it didn't find in the gap (2) count as at its edge. That missed our pass mark, since it lacked over a fifth of the levels. It gave no value for 1 more. The tests of the method as it's run here weren't blind: the calculation, and our rules for which values count, were refined after results on those cases had been seen, though nothing was fitted to them."}, "values": {"host_band_gap_eV": 3.86, "stable_charges": null, "transition_levels": [{"charges": "+1/0", "above_valence_band_eV": null, "below_conduction_band_eV": null}, {"charges": "0/-2", "above_valence_band_eV": null, "below_conduction_band_eV": null}]}}}, "agreement": "This defect has settled charges or levels only in r²SCAN, so no other functional confirms them.", "formation_energy_from_the_elements_in_mid_gap": {"about": "The guest comes from its element at 0 K, and any atom that it replaces returns to its own, so no compound limits their chemical potentials. The Fermi level is in the middle of HSE06's gap, and each method has its own lowest charge there. The elements have r²SCAN's structures and magnetic orders in each method, but for weak moments and moves worth under 0.05 eV, and any change that r²SCAN found in a larger supercell is added in each. Unless it's noted otherwise, the r²SCAN and rev-vdW-DF2 values are VASP's, shifted by our DFT code's difference from it on single points in r²SCAN. The HSE06 value comes from the same code and supercells as its levels, with no dispersion forces. The rev-vdW-DF2 value comes from single points in VASP on r²SCAN's structures and spins, at each charge within 0.5 eV of the lowest in r²SCAN. HSE06's and rev-vdW-DF2's formation energies haven't been checked against measurements.", "r²SCAN": {"program": "VASP, shifted towards our DFT code", "charge": 0, "energy_eV": 2.5}, "HSE06": {"no_value": "It isn't settled in this method."}, "rev-vdW-DF2": {"program": "VASP, shifted towards our DFT code", "charge": 0, "energy_eV": 2.37}, "agreement": {"on_the_sign": "they agree", "spread_eV": 0.13, "spread_as_percent_of_the_mean_size": 5}}, "explaining_quantities": {"about": "These are for the first supercell, and the charges that came out stable, except those whose energy is only an estimate. Each functional relaxes from the last one's structure, and stops once it's predicted to gain under 8 meV more (16 in r²SCAN, after its first step), so distances may be a few hundredths of an Å off its own minimum, or still the last one's. One k-point can split bonds that should be equal, by as much as 6% for a soft centre in a narrow gap, and so a splitting of that size doesn't show a real distortion. A guest's move off its site may be false too. Orbitals are Kohn–Sham ones at the supercell's one k-point, which misses the band edges, and count from that functional's own valence-band top with no correction for the cell's charge, so they aren't transition levels. The nearest atoms needn't all be bonded.", "host_band_edges_on_r²SCAN's_structure_with_the_mean_potentials_aligned": {"r²SCAN": {"valence_band_top_eV": 0.0, "conduction_band_bottom_eV": 2.1}, "HSE06": {"valence_band_top_eV": -0.67, "conduction_band_bottom_eV": 2.43}}, "host_static_permittivity_in_r²SCAN_principal_values": [10.3, 37.6, 60.6], "r²SCAN": {"moments_and_shares": "within VASP's atomic spheres", "by_charge": {"+1": {"is_settled": false, "nearest_atoms_Å": {"O": [2.36, 2.54, 2.58, 2.7, 2.7, 2.74, 2.77, 2.78, 2.79, 2.86, 2.9]}, "largest_move_of_a_host_atom_Å": 0.27, "the_cell's_moment_μB": 1, "moment_on_the_guest_μB": 0.13, "highest_filled_orbital": {"eV": -0.01, "percent_on_the_guest": 1}, "lowest_empty_orbital": {"eV": 0.81, "percent_on_the_guest": 13}}, "0": {"nearest_atoms_Å": {"O": [2.52, 2.55, 2.56, 2.7, 2.7, 2.72, 2.75, 2.76, 2.81, 2.88, 2.95, 3.06]}, "largest_move_of_a_host_atom_Å": 0.28, "the_cell's_moment_μB": 0, "highest_filled_orbital": {"eV": -0.09, "percent_on_the_guest": 5}, "lowest_empty_orbital": {"eV": 2.46, "percent_on_the_guest": 0}}}}, "HSE06": {"moments_and_shares": "Hirshfeld's and Voronoi's, in our DFT code", "by_charge": {"+1": {"is_settled": false, "nearest_atoms_Å": {"O": [2.36, 2.59, 2.6, 2.69, 2.72, 2.72, 2.78, 2.78, 2.79, 2.84, 2.85]}, "largest_move_of_a_host_atom_Å": 0.26, "the_cell's_moment_μB": 1, "moment_on_the_guest_μB": 0.11, "highest_filled_orbital": {"eV": 0.01, "percent_on_the_guest": 0}, "lowest_empty_orbital": {"eV": 2.11, "percent_on_the_guest": 10}}, "0": {"is_settled": false, "nearest_atoms_Å": {"O": [2.54, 2.56, 2.58, 2.69, 2.71, 2.73, 2.75, 2.76, 2.79, 2.84, 2.89, 3.0]}, "largest_move_of_a_host_atom_Å": 0.25, "the_cell's_moment_μB": 0, "highest_filled_orbital": {"eV": -0.11, "percent_on_the_guest": 2}, "lowest_empty_orbital": {"eV": 3.53, "percent_on_the_guest": 0}}, "-2": {"is_settled": false, "nearest_atoms_Å": {"O": [2.56, 2.56, 2.57, 2.72, 2.73, 2.74, 2.75, 2.76, 2.77, 2.84, 2.87, 2.91]}, "largest_move_of_a_host_atom_Å": 0.23, "the_cell's_moment_μB": 2, "moment_on_the_guest_μB": 0.0, "highest_filled_orbital": {"eV": 2.4, "percent_on_the_guest": 0}, "lowest_empty_orbital": {"eV": 3.11, "percent_on_the_guest": 0}}}}, "DD-RSH-CAM": {"moments_and_shares": "Hirshfeld's and Voronoi's, in our DFT code", "by_charge": {"+1": {"is_settled": false, "nearest_atoms_Å": {"O": [2.46, 2.63, 2.63, 2.69, 2.71, 2.72, 2.76, 2.77, 2.77, 2.8, 2.8, 2.98]}, "largest_move_of_a_host_atom_Å": 0.26, "the_cell's_moment_μB": 1, "moment_on_the_guest_μB": 0.06, "highest_filled_orbital": {"eV": 0.0, "percent_on_the_guest": 0}, "lowest_empty_orbital": {"eV": 3.48, "percent_on_the_guest": 5}}, "0": {"is_settled": false, "nearest_atoms_Å": {"O": [2.6, 2.61, 2.64, 2.69, 2.71, 2.73, 2.74, 2.75, 2.78, 2.78, 2.83, 2.91]}, "largest_move_of_a_host_atom_Å": 0.2, "the_cell's_moment_μB": 0, "highest_filled_orbital": {"eV": -0.16, "percent_on_the_guest": 1}, "lowest_empty_orbital": {"eV": 4.26, "percent_on_the_guest": 0}}, "-2": {"is_settled": false, "nearest_atoms_Å": {"O": [2.62, 2.62, 2.63, 2.72, 2.72, 2.72, 2.74, 2.75, 2.75, 2.78, 2.79, 2.81]}, "largest_move_of_a_host_atom_Å": 0.22, "the_cell's_moment_μB": 2, "moment_on_the_guest_μB": 0.0, "highest_filled_orbital": {"eV": 2.53, "percent_on_the_guest": 0}, "lowest_empty_orbital": {"eV": 3.8, "percent_on_the_guest": 0}}}}}, "structure": {"host": {"relaxed_in": "r²SCAN", "relaxed_by": "our DFT code", "cell": {"a": 5.285, "b": 5.195, "c": 7.74, "beta": 91.36}, "sites": [["W", "4e", 0.2458, 0.2352, 0.2141], ["O", "4e", 0.0393, 0.5369, 0.2825], ["O", "4e", 0.2482, 0.1853, 0.494], ["O", "4e", 0.469, 0.5314, 0.7175]], "starting_structure": "a calculated one from the Materials Project"}, "defect_in_r²SCAN": {"supercell_vectors_Å": [[0.0, -10.39, 0.0], [10.571, 0.0, 0.012], [5.093, -5.195, 7.743]], "the_16_nearest_atoms_from_the_guest_by_charge_Å": {"+1, not settled": [["O", -1.1, -1.16, -1.73], ["O", 1.25, -1.07, 1.94], ["O", 0.13, 2.57, 0.13], ["O", 1.24, 1.19, -2.07], ["O", -2.67, 0.38, 0.04], ["O", -1.45, -1.38, 1.87], ["O", 2.75, 0.35, 0.08], ["O", 1.68, -1.47, -1.66], ["O", -1.1, 1.21, 2.26], ["O", 0.14, -2.85, 0.13], ["O", -1.37, 1.54, -2.03], ["W", 0.32, -2.66, -1.61], ["O", 1.6, 1.59, 2.24], ["W", 0.2, 2.83, -1.6], ["W", -2.75, 0.13, 1.79], ["W", 2.74, -0.02, 1.81]], "0": [["O", 1.21, -1.16, 1.88], ["O", 0.05, 2.55, 0.07], ["O", -1.15, -1.24, -1.92], ["O", -2.69, 0.27, -0.03], ["O", 1.19, 1.13, -2.15], ["O", 2.71, 0.27, 0.01], ["O", -1.16, 1.15, 2.21], ["O", -1.5, -1.45, 1.81], ["O", 1.61, -1.52, -1.73], ["O", 0.03, -2.87, 0.05], ["O", -1.42, 1.48, -2.11], ["O", 1.54, 1.52, 2.16], ["W", 0.21, -2.67, -1.7], ["W", 2.69, -0.11, 1.74], ["W", 0.09, 2.76, -1.67], ["W", -2.79, 0.03, 1.71]]}}}, "notes": {"on all the methods": ["Charges from +2 to −2 were calculated, in a supercell of 64 atoms whose images lie 10.4 Å apart. There, at one mean-value k-point, away from Γ, VASP relaxed 98 defect structures with PBEsol, and then, with r²SCAN, the best at each charge that the defect held. A relaxation stops, often at its first step in the second functional, once it is predicted to gain under 4 meV more in the first or 8 meV in the second (16 after its first step), and that gain is counted. One that runs out of steps may have up to 50 meV left. The size correction (after Kumagai and Oba) uses a static permittivity of 10 to 61 by axis. Of the structures in PBEsol, 72 began from random places, at charges of +1, 0 and −2, and 25 of these came to no usable end. An earlier best structure at each such charge was also relaxed further in PBEsol, towards a tolerance of 0.2 meV. Where PBEsol left other forms near the best there, the lowest few were relaxed in r²SCAN too. That stage, with its finds carried to nearby charges, lowered the first supercell's own state by 0.10 eV at −2.", "Only its likeliest places and some random ones were calculated, so a lower one may have been missed.", "A guest that takes a host atom's site, and leaves that atom between the others, can count as this defect too, but the search often misses such forms. The values aren't compared with those of the two as separate defects, which may cost less.", "Only the nearest neighbours are listed, so longer bonds may be left out.", "Every value leaves out spin–orbit coupling, which in r²SCAN narrows the host's gap by 0.05 eV (2%).", "The host was relaxed with its symmetry kept. On a coarser k-mesh that both codes took, VASP's gap with the supercell's PAW files differs from our DFT code's in HSE06 by −0.182 eV (−5.9%), and in DD-RSH-CAM by −0.275 eV (−7.0%). The conduction-band bottom is set by our DFT code's gap, so depths below it from VASP's cells would change by as much against VASP's own.", "DD-RSH-CAM's share of exact exchange comes from the electronic permittivity in r²SCAN, and wasn't made self-consistent. Fitted to the screening in the random-phase approximation on r²SCAN's bands, its inverse range is 1.33 Å⁻¹.", "The search can still miss a lower structure. In 91 settled defects of a random sample, twelve further random starting structures at each charge that they held lowered the least energy at some Fermi level by over 0.1 eV in 11, in r²SCAN's first supercell. The median of those falls was 0.4 eV (17% of the gap), and the largest 1.9 eV. Counting unstable charges too, 27 of 424 states fell by over 0.1 eV. This record's search had one more round than was tested there, and how often that still misses a structure wasn't measured.", "At a charge of −2, the search's last stage replaced its earlier state, for a gain of under 0.5 eV. That earlier state could still be the lower in a larger supercell or a hybrid.", "To scale any error here, 0.1 eV is 3.2% of this crystal's gap in HSE06. The tests and other runs of ours that the methods' notes cite mostly used earlier builds of the programs."], "on r²SCAN": ["Where this defect is positive, the Ar atom itself probably stays neutral, and the carriers lie mostly on the host's atoms, so those levels aren't Ar's own. It wasn't tested whether the same distortion would hold them without the Ar, and no barrier to it was calculated.", "Aligned by the mean electrostatic potential, HSE06's valence-band top lies 0.67 eV below r²SCAN's, and its conduction-band bottom 0.33 eV above r²SCAN's, whose gap is 2.10 eV with the supercell's settings. Unless it is said below, a deep level stays put while those edges move, so its depth changes by that edge's shift.", "With r²SCAN, VASP also relaxed the states that are stable or nearly so in a larger supercell, of 160 atoms whose images lie 13.9 Å apart, and corrected them likewise. That changed their energies by −0.01 eV at +1, +0.05 eV at 0 and −0.37 eV at −2. The results include those changes, while the structures and the relaxation that follows a capture are the first cell's. Any other charge takes the change of the nearest one that was repeated. Counting from the valence-band top, the first cell alone gave (+1/0) at 0.78 eV. Not all of that is settled.", "It isn't clear whether one of its orbitals shifts with a band edge from r²SCAN to HSE06, which leaves its acceptor level unsettled.", "At a charge of 0, it has 12 O at 2.52 to 3.06 Å. At a charge of +1, with one unpaired electron and 55% of the atoms' spin on one O, it has 10 O at 2.36 to 2.86 Å.", "The following capture's numbers are only for information, and aren't settled, since the energy of one of its two charges isn't. At a charge of +1 the defect can capture an electron from the conduction-band bottom, which frees 2.27 eV. The atoms then move, by 3.1 amu^½ Å in mass-weighted distance, and give 1.06 eV to phonons, so the emission peaks at 1.22 eV. Of that relaxation, 0.27 eV is the correction for the cell's size, mostly for the ions' polarisation beyond it. The motion and its forces are only those within the cell. By the forces that set off that motion, the phonons' mean energy is 55 meV, and so the Huang–Rhys factor is 19. That makes the band 0.57 eV wide at half its height in the cold, and 0.64 eV at 300 K. The two states' parabolas cross 0.35 eV up, which is the classical barrier to capture without light. Any error in HSE06's gap passes into these energies.", "These further numbers aren't settled. A state at a charge of −2 isn't counted, since a carrier is too loosely held for this method to be trusted on its energy. If it is counted, then by r²SCAN's own states, at +1, 0 and −2, (0/−2) lies 0.10 eV below the conduction-band bottom. A carrier in a wide orbital is counted from its band edge there, and moves with it from r²SCAN to HSE06. The energy of so spread an electron depends on the cell. At its one k-point, the perfect crystal's lowest empty level lies 0.38 eV above the conduction-band bottom.", "At a charge of +1, but for the move of the valence-band top to HSE06's, holes are bound hardly more deeply than in the perfect crystal, if at all, and may lie on the host. So that charge isn't counted. Whether a charge more positive than 0 is stable isn't known, since that turns on an energy that this method can't give.", "These numbers aren't settled, and are only for information. With the Fermi level at the valence-band top, the formation energy came out at 1.66 eV at a charge of +1. Counted from the valence-band top, the runs put the level (+1/0) at 0.83 eV.", "In such a compound of W, HSE06's gap may be too wide as well as too narrow, and the levels' depths err with it. The edges' error also passes into the formation energies of charged states, and of those with a shallow or localised carrier.", "The chemical potentials rest on energies at 0 K in r²SCAN, by our DFT code, of the elements, the host and any competing phases, each relaxed within its symmetry and searched for lower magnetic states in small cells. Those phases were picked from lists of known and predicted crystals by earlier calculations and learned potentials' estimates, so one may have been missed. Unmeasured cells that seem to be only the host with a little of the guest weren't counted.", "Between the charges +1 and 0 this Ar's Bader charge changes by only 0.09 e, so the carriers that make that difference probably lie mostly on the host's atoms."], "on HSE06": ["Where this defect is positive or negative, the Ar atom itself probably stays neutral, and the carriers lie mostly on the host's atoms, so those levels aren't Ar's own. It wasn't tested whether the same distortion would hold them without the Ar, and no barrier to it was calculated.", "Our DFT code then relaxed the perfect cell and four of the defect's structures in HSE06, on the same lattice. The perfect cell's atoms moved by up to 0.07 Å, which gained 0.30 eV, and the defect's structures were given the same moves beforehand. The valence-band top and the gap of 3.17 eV are HSE06's by our DFT code for the crystal's own cell, whose atoms were relaxed likewise, but on a k-mesh and with its symmetry kept. That widened the gap by 0.06 eV.", "The study in r²SCAN has these doubts. At a charge of +1, but for the move of the valence-band top to HSE06's, holes are bound hardly more deeply than in the perfect crystal, if at all, and may lie on the host. So that charge isn't counted. Whether a charge more positive than 0 is stable isn't known, since that turns on an energy that this method can't give. The hybrid started only from its structures, so a level beside a charge of +1 isn't settled here either.", "At each structure's end our DFT code searched for a lower electronic state, with the net spin free. The atoms were held in that search, so it can miss a state that is lower only once they have moved. For the states that count it found none more than 0.03 eV lower.", "With r²SCAN, VASP also relaxed the states that are stable or nearly so in a larger supercell, of 160 atoms whose images lie 13.9 Å apart, and corrected them likewise. That changed their energies by −0.01 eV at +1, +0.05 eV at 0 and −0.37 eV at −2. HSE06 wasn't run in that cell, and its energies at those charges are given the same changes. Any other charge takes the change of the nearest one that was repeated.", "As the Fermi level rises through the gap, the defect's charge seems to go from +1 to 0, then −2. (+1/0) isn't settled, and came out 0.70 eV above the valence-band top and 2.47 eV below the conduction-band bottom. (0/−2) isn't settled: at a charge of −1, a further hole may well be held like the one before it, but this method can't show by how much. Whatever that state's energy, the charges 0 and −2 cross 2.73 eV above the valence-band top and 0.44 eV below the conduction-band bottom. The charge of 0 may not be stable at all, since the state at a charge of −1 may lie lower.", "Counting from the valence-band top, the study from r²SCAN's energies, in HSE06's gap of 3.10 eV on r²SCAN's structure, has (+1/0) at 0.83 eV. Not all of that study's levels are settled.", "At a charge of 0, it has 12 O at 2.54 to 3.00 Å. At a charge of +1, with one unpaired electron and 70% of the atoms' spin on one O, it has 11 O at 2.36 to 2.85 Å. At a charge of −2, with two unpaired electrons, it has 12 O at 2.56 to 2.91 Å.", "The defect's own relaxation in HSE06 gained 0.07 eV at +1, 0.05 eV at 0 and 0.11 eV at −2.", "The following capture's numbers are only for information, and aren't settled, since its level isn't. At a charge of +1 the defect can capture an electron from the conduction-band bottom, which frees 2.47 eV. The atoms then move, by 3.9 amu^½ Å in mass-weighted distance, and give 1.38 eV to phonons, so the emission peaks at 1.08 eV. Of that relaxation, 0.29 eV is the correction for the cell's size, mostly for the ions' polarisation beyond it. The motion and its forces are only those within the cell. By the forces that set off that motion, the phonons' mean energy is 53 meV, and so the Huang–Rhys factor is 26. That makes the band 0.64 eV wide at half its height in the cold, and 0.73 eV at 300 K. The two states' parabolas cross 0.21 eV up, which is the classical barrier to capture without light. Any error in HSE06's gap passes into these energies.", "In such a compound of W, HSE06's gap may be too wide as well as too narrow, and the levels' depths err with it.", "The search can miss holes that are trapped on separate anions, and the hybrid was given a further start for them only where its notes say so, on one choice of atoms. So a state with several holes may lie lower than any here, by some tenths of an eV or more, which would move or add levels on the valence band's side."], "on DD-RSH-CAM": ["Where this defect is positive or negative, the Ar atom itself probably stays neutral, and the carriers lie mostly on the host's atoms, so those levels aren't Ar's own. It wasn't tested whether the same distortion would hold them without the Ar, and no barrier to it was calculated.", "Our DFT code then relaxed the perfect cell and four of the defect's structures in DD-RSH-CAM, on the same lattice. The perfect cell's atoms moved by up to 0.16 Å, which gained 1.24 eV, and the defect's structures were given the same moves beforehand. The valence-band top and the gap of 3.86 eV are DD-RSH-CAM's by our DFT code for the crystal's own cell, whose atoms were relaxed likewise, but on a k-mesh and with its symmetry kept. That narrowed the gap by 0.04 eV. DD-RSH-CAM's share of exact exchange falls from 100% at short range to 19% at long range, which is the inverse of the crystal's electronic permittivity, and is half way between at 0.4 Å. Where a band edge is made of d levels whose shell isn't full, DD-RSH-CAM's gap can be far too wide: by 1 to 3 eV in the monoxides from MnO to NiO (Liu et al., 2020, J. Phys.: Condens. Matter 32, 015502). In our tests it is 0.7 eV too wide in TiO₂, whose shell is empty, and in LiCoO₂, whose cobalt has no moment, it is 6.5 eV where HSE06 gives 4.2.", "The study in r²SCAN has these doubts. At a charge of +1, but for the move of the valence-band top to HSE06's, holes are bound hardly more deeply than in the perfect crystal, if at all, and may lie on the host. So that charge isn't counted. Whether a charge more positive than 0 is stable isn't known, since that turns on an energy that this method can't give. The hybrid started only from its structures, so a level beside a charge of +1 isn't settled here either.", "At each structure's end our DFT code searched for a lower electronic state, with the net spin free. The atoms were held in that search, so it can miss a state that is lower only once they have moved. For the states that count it found none more than 0.03 eV lower.", "With r²SCAN, VASP also relaxed the states that are stable or nearly so in a larger supercell, of 160 atoms whose images lie 13.9 Å apart, and corrected them likewise. That changed their energies by −0.01 eV at +1, +0.05 eV at 0 and −0.37 eV at −2. DD-RSH-CAM wasn't run in that cell, and its energies at those charges are given the same changes. Any other charge takes the change of the nearest one that was repeated.", "As the Fermi level rises through the gap, the defect's charge seems to go from +1 to 0, then −2. (+1/0) isn't settled, and came out 1.40 eV above the valence-band top and 2.46 eV below the conduction-band bottom. (0/−2) isn't settled: at a charge of −1, a further hole may well be held like the one before it, but this method can't show by how much. Whatever that state's energy, the charges 0 and −2 cross 3.13 eV above the valence-band top and 0.73 eV below the conduction-band bottom. The charge of 0 may not be stable at all, since the state at a charge of −1 may lie lower.", "Counting from the valence-band top, the study from r²SCAN's energies, in HSE06's gap of 3.1 eV, has (+1/0) at 0.83 eV. That puts (+1/0) 2.27 eV below HSE06's conduction-band bottom. Not all of that study's levels are settled.", "At a charge of 0, it has 12 O at 2.60 to 2.91 Å and 1 W at 3.16 Å. At a charge of +1, with one unpaired electron and 74% of the atoms' spin on one O, it has 12 O at 2.46 to 2.98 Å. At a charge of −2, with two unpaired electrons, it has 12 O at 2.62 to 2.81 Å and 3 W at 3.15 to 3.18 Å.", "The defect's own relaxation in DD-RSH-CAM gained 0.19 eV at +1, 0.16 eV at 0 and 0.25 eV at −2.", "The following capture's numbers are only for information, and aren't settled, since its level isn't. At a charge of +1 the defect can capture an electron from the conduction-band bottom, which frees 2.46 eV. The atoms then move, by 4.0 amu^½ Å in mass-weighted distance, and give 1.48 eV to phonons, so the emission peaks at 0.98 eV. Of that relaxation, 0.29 eV is the correction for the cell's size, mostly for the ions' polarisation beyond it. The motion and its forces are only those within the cell. By the forces that set off that motion, the phonons' mean energy is 54 meV, and so the Huang–Rhys factor is 27. That makes the band 0.67 eV wide at half its height in the cold, and 0.76 eV at 300 K. The two states' parabolas cross 0.16 eV up, which is the classical barrier to capture without light. Any error in DD-RSH-CAM's gap passes into these energies.", "The search can miss holes that are trapped on separate anions, and the hybrid was given a further start for them only where its notes say so, on one choice of atoms. So a state with several holes may lie lower than any here, by some tenths of an eV or more, which would move or add levels on the valence band's side."]}, "run_times": ["HSE06 single point, with a search for lower states, in our DFT code, 2 runs (64 to 65 atoms): 166 to 390 s each on 8 vCPUs (AMD EPYC, Intel Xeon).", "HSE06 relaxation, with a search for lower states, in our DFT code, 5 runs (64 to 65 atoms): 168 to 1,892 s each on 8 vCPUs (AMD EPYC, Intel Xeon).", "HSE06 band edges of the host in our DFT code (16 atoms): 20 s on 16 vCPUs (AMD EPYC).", "HSE06 relaxation of the host's own cell in our DFT code (16 atoms): 77 s on 8 vCPUs (AMD EPYC).", "HSE06 band edges of the host in our DFT code (16 atoms): 58 s on 8 vCPUs (Intel Xeon).", "DD-RSH-CAM single point, with a search for lower states, in our DFT code, 2 runs (64 to 65 atoms): 161 to 540 s each on 8 vCPUs (AMD EPYC).", "DD-RSH-CAM relaxation, with a search for lower states, in our DFT code, 6 runs (64 to 65 atoms): 377 to 6,639 s each on 8 vCPUs (AMD EPYC, Intel Xeon).", "DD-RSH-CAM band edges of the host in our DFT code (16 atoms): 30 s on 16 vCPUs (AMD EPYC).", "DD-RSH-CAM relaxation of the host's own cell in our DFT code (16 atoms): 395 s on 8 vCPUs (Intel Xeon).", "DD-RSH-CAM band edges of the host in our DFT code (16 atoms): 154 s on 8 vCPUs (Intel Xeon).", "HSE06 single point of a reference in our DFT code (1 atoms): 6 s on 8 vCPUs (AMD EPYC).", "r²SCAN single point, with a search for lower states, in our DFT code, 3 runs (64 to 65 atoms): 46 to 64 s each on 8 vCPUs (AMD EPYC, Intel Xeon).", "r²SCAN single point of a reference in our DFT code (1 atoms): 6 s on 8 vCPUs (Intel Xeon).", "G₀W₀ of the host in our DFT code (16 atoms): 9 s on 16 vCPUs (AMD EPYC).", "G₀W₀ of a doped supercell in our DFT code (65 atoms): 90 s on 16 vCPUs (Intel Xeon)."]}